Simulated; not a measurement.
{"formula": "Sr2Zr3O8", "space_group": "C2/m", "property": "Seebeck coefficient against doping and temperature", "of": {"carriers": "holes"}, "method": {"name": "Boltzmann equation at a constant relaxation time, on HSE06's bands with spin–orbit coupling, as our own script fitted them to its levels and r²SCAN's", "program": "The DFT code and BoltzTraP2 26.3.1", "known_error": "In our only tests with gaps over 1 eV in r²SCAN, on three oxides and TiCoSb, whose gaps reach 2.2 eV, it fell short of all 14 measured coefficients, typically by a third."}, "notes": ["BoltzTraP2 interpolated the bands from 193 k-points that symmetry leaves distinct, and misses further points near the edges by about 2 meV.", "Each mass is that of one parabolic band with as many holes and the same conductivity or Seebeck coefficient.", "The values without an axis are for grains of all orientations side by side. In so low a symmetry the axes are the conductivity's principal ones, which are found anew at each doping and temperature.", "While one sign of carrier conducts, the coefficient depends on how the relaxation time changes with energy, and not on its length. The second set of values has scattering in proportion to the density of states, which in doped crystals missed measurements by more, nearly always falling short, and sometimes had the wrong sign.", "Doping only moves the Fermi level in the static crystal's bands, which is crude at 10²¹ per cm³. Phonon drag and polarons are left out, and whether the crystal can be so doped or so heated isn't calculated.", "The remaining notes are on the crystal's structure and ground state.", "The gap in r²SCAN is typically 20 to 30% too narrow, by our tests."], "caution": "Some of these results are doubtful; see the notes after them.", "values": {"net_doping_per_cm3": [1e+18, 1e+19, 1e+20, 1e+21], "seebeck_coefficient_microvolt_per_K": {"300 K": [688, 490, 295, 126], "600 K": [787, 589, 392, 202], "900 K": [841, 643, 445, 251]}, "seebeck_coefficient_with_scattering_by_density_of_states_microvolt_per_K": {"300 K": [612, 414, 219, 52], "600 K": [713, 515, 318, 129], "900 K": [775, 577, 379, 186]}, "seebeck_coefficient_by_axis_microvolt_per_K": {"best conducting": {"300 K": [686, 488, 293, 120], "600 K": [776, 578, 380, 188], "900 K": [825, 627, 429, 234]}, "second": {"300 K": [680, 482, 289, 128], "600 K": [790, 592, 394, 207], "900 K": [847, 649, 451, 257]}, "third": {"300 K": [709, 511, 316, 141], "600 K": [813, 614, 417, 228], "900 K": [868, 670, 472, 277]}}, "conductivity_over_relaxation_time_1e18_per_ohm_m_s": {"300 K": [0.01, 0.099, 0.97, 7.8], "600 K": [0.0059, 0.059, 0.58, 5.1], "900 K": [0.004, 0.04, 0.39, 3.7]}, "conductivity_over_relaxation_time_by_axis_1e18_per_ohm_m_s": {"best conducting": {"300 K": [0.016, 0.16, 1.5, 12], "600 K": [0.0089, 0.089, 0.88, 7.6], "900 K": [0.0056, 0.056, 0.56, 5.1]}, "second": {"300 K": [0.0091, 0.091, 0.88, 6.8], "600 K": [0.0053, 0.053, 0.52, 4.6], "900 K": [0.0037, 0.036, 0.36, 3.4]}, "third": {"300 K": [0.0048, 0.048, 0.48, 4.3], "600 K": [0.0034, 0.034, 0.34, 3.1], "900 K": [0.0026, 0.026, 0.26, 2.5]}}, "fermi_level_below_the_valence_band_top_eV": {"300 K": [-0.14, -0.08, -0.02, 0.06], "600 K": [-0.36, -0.24, -0.12, 0.01], "900 K": [-0.61, -0.43, -0.25, -0.06]}, "conductivity_mass_in_electron_masses": {"300 K": [2.8, 2.8, 2.9, 3.6], "600 K": [4.8, 4.8, 4.9, 5.5], "900 K": [7.1, 7.1, 7.2, 7.7]}, "seebeck_mass_in_electron_masses": {"300 K": [4.5, 4.5, 4.6, 4.8], "600 K": [4.9, 4.9, 4.9, 4.9], "900 K": [4.9, 4.9, 4.9, 4.9]}, "highest_power_factor_over_relaxation_time_1e10_W_per_m_K2_s": {"300 K": 13, "600 K": 21, "900 K": 23}, "doping_at_that_power_factor_per_cm3": {"300 K": 6e+20, "600 K": 1e+21, "900 K": 1e+21}, "seebeck_coefficient_at_that_power_factor_microvolt_per_K": {"300 K": 159, "600 K": 202, "900 K": 251}, "gap_of_these_bands_eV": 5.51}, "structure": {"cell": {"a": 11.857, "b": 6.581, "c": 5.492, "beta": 110.93}, "sites": [["Sr", "4i", 0.2801, 0, 0.842], ["Zr", "2a", 0, 0, 0], ["Zr", "4h", 0, 0.2631, 0.5], ["O", "4i", 0.0966, 0, 0.4079], ["O", "4i", 0.3972, 0, 0.5465], ["O", "8j", 0.1037, 0.2163, 0.8916]], "relaxed_in": "r²SCAN", "starting_structure": "a guess, made by putting other elements into a structure that a learned potential had relaxed, and scaling its cell"}, "ground_state": {"method": "r²SCAN", "program": "dft", "energy_above_hull_meV_per_atom": 62, "magnetic_order": "none"}, "notes_on_the_results": {"notes": ["The bands are r²SCAN's, corrected by a fit to HSE06's own levels at 39 k-points. Near the edges the fit misses a point that is left out of it by about 4 meV, on average.", "The bands have a gap of 5.51 eV, against a gap of 4.43 eV in r²SCAN with spin–orbit coupling.", "Within 0.3 eV of their top, the valence bands have maxima at a point near k = (0, 0.5, 0.5) (2 valleys), at a point near k = (0, 0.64, 0) (2 valleys, 0.06 eV lower), at a point near k = (0.42, 0, −0.39) (2 valleys, 0.10 eV lower), at the zone-boundary point k = (0.5, 0.5, −0.5) (2 valleys, 0.15 eV lower) and further off at other points. Here k is in the reciprocal axes of the conventional cell. Valleys with a barrier of under 15 meV between them count as one.", "The highest power factor is sought among the dopings of 10¹⁷ to 10²¹ per cm³ that give the coefficient the carriers' own sign, and leave the Fermi level within 0.5 eV of the gap. At 600 and 900 K it is still rising at one of those limits."]}, "run_times": {"this_property": ["r²SCAN+SOC single point with band energies, 4 runs (13 atoms, 48 k-points): from 8 s (bands at 9 k-points) to 30 s (bands at 84 k-points) on 16 vCPUs (AMD EPYC), summing to 86 s.", "Gaussian-process model of a hybrid's correction to the bands, 3 runs: 2 to 3 s each on 4 vCPUs (AMD EPYC), summing to 7 s.", "HSE06+SOC single point with band energies, 2 runs (13 atoms, 24 k-points, light settings): 77 s (bands at 12 k-points) and 84 s (bands at 18 k-points) on 16 vCPUs (AMD EPYC).", "BoltzTraP2, band interpolation and Boltzmann transport (13 atoms, 14 bands, 193 irreducible k-points): 7 s on 4 vCPUs (Intel Xeon).", "BoltzTraP2, band interpolation and search for valleys (13 atoms, 14 bands, 193 irreducible k-points): 3 s on 4 vCPUs (AMD EPYC).", "Together these used 67 vCPU-minutes."]}}